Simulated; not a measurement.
{"formula": "VMoRh", "space_group": "P4/nmm", "property": "orbital make-up of the electronic states", "method": {"name": "r²SCAN, with Löwdin's projections of the states", "program": "our DFT code", "known_error": "In our tests on 61 crystals, our DFT code and VASP agreed within 0.05 eV on a centre and 1 point on a share nine times in ten, but another choice of orbitals often changes a share by 10 to 60% of itself, and typically moves a centre by 0.1 eV, or by 0.3 for an early metal's d and 0.7 for a metal's p."}, "notes": ["Our DFT code projects the states on free atoms' orbitals, made orthogonal by Löwdin's method, and our own script averages over energy, so counts and shares are approximate.", "A shell's centre is the mean energy of the middle 80% of its filled states, over all its element's atoms, and its marks are the means around their 10% and 90% points. Its count includes its share of the bonds, so a formally empty shell has one too.", "Energies are from the Fermi level, and states are counted down to −12 eV, or −17 for V 3d and Mo 4d. A shell may have gaps between its marks, so its centre is a mean and needn't be a level. Weight in a distant band can pull a mark far out, and the centre too.", "Densities of states are of both spins, and are converged to about 5%, except beside narrow peaks and in dips. Those at the Fermi level are averaged over about 0.1 eV, so beside a steep edge they take in its tail.", "The rest of the states lies in shells that aren't named, such as most elements' outer s, or in no orbital, as between the atoms. Most metals' empty p shells aren't projected on, so their neighbours' counts and shares take in part of that weight."], "structure": {"origin_choice": 2, "cell": {"a": 3.079, "c": 9.078}, "sites": [["V", "2c", 0.25, 0.25, 0.2376], ["Mo", "2c", 0.25, 0.25, 0.5833], ["Rh", "2c", 0.25, 0.25, 0.8956]], "relaxed_in": "r²SCAN", "starting_structure": "a calculated one from the Alexandria database"}, "values": {"filled_shells": {"V 3d": {"electrons_per_atom": 3.8, "centre_eV": -2.39, "lower_mark_eV": -4.5, "upper_mark_eV": -0.5}, "Mo 4d": {"electrons_per_atom": 5.2, "centre_eV": -2.67, "lower_mark_eV": -4.5, "upper_mark_eV": -0.9}, "Rh 4d": {"electrons_per_atom": 8.3, "centre_eV": -3.15, "lower_mark_eV": -4.9, "upper_mark_eV": -1.0}}, "states_at_the_fermi_level_per_eV_per_atom": 0.54, "mean_states_per_eV_per_atom_in_ranges_from_the_fermi_level": {"−1.5 to 0 eV": 0.92, "−0.3 to 0 eV": 0.61, "0 to 0.3 eV": 0.6, "0 to 1.5 eV": 1.04}, "shares_at_the_fermi_level_percent": {"V 3d": 36, "Rh 4d": 31, "Mo 4d": 17, "the rest": 15}, "states_at_the_fermi_level_per_eV_per_atom_of_its_element": {"V 3d": 0.59, "Mo 4d": 0.28, "Rh 4d": 0.51}}, "ground_state": {"method": "r²SCAN", "program": "our DFT code", "energy_above_hull_meV_per_atom": 48, "magnetic_order": "none"}, "notes_on_the_results": {"notes": ["Within 1.5 eV of the Fermi level the density of states, per eV and atom and averaged over about 0.1 eV, is highest (1.94) at the upper end of that range. Within 1.5 eV of the Fermi level it is lowest (0.54) at the Fermi level."]}, "run_times": {"this_property": ["Our DFT code, r²SCAN single point with density of states (6 atoms, 576 k-points, 3,528-point k-mesh for the density of states): 31 s on 4 vCPUs (AMD EPYC)."]}}